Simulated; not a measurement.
{"formula": "NiO", "space_group": "Fm-3m", "property": "relaxed structure and ground state", "method": {"name": "r²SCAN0", "program": "dft", "in_general": "The crystal is relaxed with density functional theory in a plane-wave PAW code, using r²SCAN0, a hybrid of r²SCAN with a quarter of exact exchange, with spin. DFT starts from a learned potential's guess (PET-MAD or PET-OMat) where that lies near the starting structure, and from the starting structure too where the guess goes far. A few collinear magnetic orders are tried wherever a moment survives, and the relaxation keeps the starting symmetry unless such an order lowers it. All this is at 0 K, for perfectly ordered crystals, without zero-point energy, spin–orbit coupling, a Hubbard U or long-range dispersion forces. Here r²SCAN relaxes each crystal first and searches its magnetic orders. r²SCAN0 then relaxes it again on a coarser k-mesh, and its energy is corrected to the usual mesh by the change that r²SCAN shows between the two. In HSE06, where we tested it, that leaves an error of about 2 meV per atom in an insulator, and up to 20 in a metal. Where both functionals give a crystal no moments and a gap of over 0.15 eV, and r²SCAN shows that the coarser mesh displaces its structure, that is corrected in the same way.", "caveats": ["Elemental Ni's magnetic order and energy are in doubt, since its d orbitals have several states. In our tests in HSE06, a ferromagnet of lower symmetry lay 0.05 eV per atom below the cubic one that was compared."]}, "notes": ["Elemental Ni's magnetic order and energy are in doubt, since its d orbitals have several states. In our tests in HSE06, a ferromagnet of lower symmetry lay 0.05 eV per atom below the cubic one that was compared."], "structure": {"cell": {"a": 4.158}, "sites": [["Ni", "4a", 0, 0, 0], ["O", "4b", 0.5, 0.5, 0.5]], "relaxed_in": "r²SCAN0", "starting_structure": "a measured one from the Crystallography Open Database", "before_relaxation": {"space_group": "Fm-3m", "cell": {"a": 4.177}, "sites": [["Ni", "4a", 0, 0, 0], ["O", "4b", 0.5, 0.5, 0.5]]}}, "values": {"volume_Å3_per_atom": 8.99, "density_g_per_cm3": 6.9, "formation_energy_eV_per_atom": -1.89, "band_gap_eV": 5.9, "least_direct_gap_eV": 6.6, "magnetic_order": "antiferromagnetic", "net_spin_moment_μB_per_formula_unit": 0.0, "largest_atomic_spin_moment_μB": 1.72}, "measured": ["Measured at an unlisted temperature: a = 4.177 Å (Malingowski et al., Inorganic Chemistry, 2012; COD 4329325). The relaxed volume is 1.4% smaller."], "notes_on_the_results": {"notes": ["Relaxed NiO: space group Fm-3m, 2 atoms in the primitive cell, 8.99 Å³ per atom, 6.90 g/cm³", "Neighbours: Ni has 6 O at 2.08 Å [NiO₆ octahedron]. O has 6 Ni at 2.08 Å. The shortest Ni–Ni distance is 2.94 Å.", "Formation energy: −1.890 eV per atom, from fcc Ni (space group Fm-3m, antiferromagnetic in the lowest state that our search found in r²SCAN0, unlike the real metal) and O₂ molecules.", "Magnetism: antiferromagnetic, with no net moment. Spins are opposed in half of the Ni–Ni pairs at 2.94 Å and in all at 4.16 Å. The spins form alternating (111) layers, 2.4 Å apart. The pairs that O bridges at over 140° are Ni–O–Ni at 4.16 Å (180°), all opposed. The moments within atomic spheres, whose radii are about 0.4 of each atom's shortest bond and so grow with it, are Ni ±1.72 μB. r²SCAN searched the magnetic orders from seven collinear starts, and its best with opposed spins was then relaxed in r²SCAN0, as were parallel spins. In r²SCAN0 it lies 83 meV per Ni below them. In r²SCAN itself, the best order with opposed spins lies 168 meV per Ni below parallel spins.", "r²SCAN had relaxed the crystal to 9.02 Å³ per atom.", "Band gap (r²SCAN0): 5.90 eV, indirect. The least direct gap is 6.60 eV. That is in the zone of the magnetic cell, which is twice as large as the crystal's primitive cell and folds its bands. On this structure r²SCAN's gap is 2.37 eV, and its least direct gap is 2.59 eV."]}, "run_times": {"this_calculation": ["r²SCAN single point, 17 runs: from 1 s (2 atoms, 9×9×9 k-mesh, light settings) to 18 s (2 atoms, 18×18×18 k-mesh, spin-polarised) on 4 vCPUs (Intel Xeon), summing to 84 s.", "r²SCAN relaxation, 2 runs (spin-polarised): 8 s (4 atoms, 256 k-points, 5 steps) and 14 s (2 atoms, 10×10×10 k-mesh, 4 steps) on 4 vCPUs (Intel Xeon).", "r²SCAN0 single point, 4 runs (spin-polarised): from 9 s (2 atoms, 8×8×8 k-mesh) to 25 s (4 atoms, 256 k-points) on 16 vCPUs (Intel Xeon), summing to 65 s.", "PBEsol+U single point, 2 runs (spin-polarised): 1 s (2 atoms, 5×5×5 k-mesh) and 4 s (4 atoms, 64 k-points) on 4 vCPUs (Intel Xeon).", "r²SCAN0 relaxation, 2 runs (spin-polarised, 4 steps): 22 s (2 atoms, 8×8×8 k-mesh) and 75 s (4 atoms, 256 k-points) on 16 vCPUs (Intel Xeon).", "r²SCAN single point with band energies, 3 runs (4 atoms, 1,323 k-points, spin-polarised): from 6 s (bands at 11 k-points) to 14 s (bands at 156 k-points) on 4 vCPUs (Intel Xeon), summing to 30 s.", "r²SCAN0 single point with band energies (4 atoms, 196 k-points, bands at 5 k-points, spin-polarised): 55 s on 16 vCPUs (Intel Xeon).", "Together these used 67 vCPU-minutes."]}}